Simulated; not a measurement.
{"formula": "Bi2NiZrO6", "space_group": "P2_1/c", "property": "effective masses", "method": {"name": "r²SCAN+U without spin–orbit coupling or phonons, as the bare bands' conductivity masses, averaged over each edge's carriers at 300 K", "program": "The DFT code and BoltzTraP2 26.3.1", "known_error": "We have no test on magnets, whose masses depend strongly on the functional and the U."}, "notes": ["A carrier's mass is the harmonic mean over directions.", "The distance to the next band is the least at one k-point, among the states within 0.1 eV of the edge.", "Spin–orbit coupling on its heavy atoms can change the masses markedly.", "The moments are held in their order, which a real crystal may have lost at 300 K. Another order, even of nearly the same energy, can halve or double a heavy mass.", "These masses can depend strongly on the U, and with the same U two codes differed by a quarter in one of our tests. Real carriers in such a crystal may hop as small polarons, which are left out.", "The remaining notes are on the crystal's structure and ground state.", "In our tests on oxides of divalent Mn or Ni, the gap in r²SCAN with a U was mostly too narrow, by up to 1.8 eV.", "With spin–orbit coupling a gap in r²SCAN+U is usually too narrow, so it needn't be nearer the real one than the gap without.", "r²SCAN+U can choose the wrong magnetic order, or give one to a crystal that really has none."], "caution": "The crystal's structure or ground state is in some doubt; see the notes after the results.", "values": {"electron_mass_mₑ": 0.98, "electron_masses_by_direction_mₑ": {"at 13° from the normal to the bc plane": 0.65, "at 13° from c": 0.84, "along b": 3.2}, "electron_density_of_states_mass_mₑ": 1.6, "effective_density_of_conduction_states_at_300_K_per_cm3": 5.3e+19, "distance_to_the_next_conduction_band_of_its_spin_eV": 0.01, "hole_mass_mₑ": 1.7, "hole_masses_by_direction_mₑ": {"at 6° from the normal to the bc plane": 0.99, "along b": 2.0, "at 6° from c": 3.6}, "hole_density_of_states_mass_mₑ": 1.8, "effective_density_of_valence_states_at_300_K_per_cm3": 6.1e+19, "distance_to_the_next_valence_band_of_its_spin_eV": 0.0}, "structure": {"cell": {"a": 5.523, "b": 5.862, "c": 9.658, "beta": 124.34}, "sites": [["Bi", "4e", 0.241, 0.0439, 0.7516], ["Ni", "2a", 0, 0, 0], ["Zr", "2d", 0.5, 0, 0.5], ["O", "4e", 0.1312, 0.1883, 0.4471], ["O", "4e", 0.2662, 0.693, 0.4465], ["O", "4e", 0.3638, 0.035, 0.2485]], "relaxed_in": "r²SCAN+U (U = 2.4 eV on Ni)", "starting_structure": "a calculated one from the Alexandria database"}, "ground_state": {"method": "r²SCAN+U", "program": "dft", "energy_above_hull_meV_per_atom": 75, "magnetic_order": "antiferromagnetic"}, "notes_on_the_results": {"notes": ["The magnetic cell is twice as large as the crystal's primitive cell. That folds the bands, so the next band can be the same one, brought from another wavevector.", "The remaining notes are on the crystal's structure and ground state.", "The ground state's band edges weren't searched for again with spin–orbit coupling, so its gap with that may be too wide."]}, "run_times": {"this_property": ["r²SCAN+U single point with band energies, 8 runs (40 atoms, 80 k-points, spin-polarised): from 47 s (bands at 1 k-point) to 3.9 min (bands at 260 k-points) on 16 vCPUs (AMD EPYC), summing to 20 min.", "BoltzTraP2, band interpolation and Boltzmann transport (40 atoms, 22 bands, 532 irreducible k-points): 7 s on 4 vCPUs (AMD EPYC).", "Together these used 5.3 vCPU-hours."]}}